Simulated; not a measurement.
{"formula": "La5AgTi2O7S5", "space_group": "Pnma", "property": "band gap under pressure", "method": {"name": "r²SCAN, from cells of slightly less and more volume with the shape and atoms relaxed, at 0 K", "program": "dft", "known_error": "In our tests of r²SCAN on nine mostly stiff crystals without moments, the gap's dE/d ln V was on average 1.0 eV from the measured one and its dE/dP 7 meV per GPa, though a soft crystal's error per GPa can be many times that."}, "notes": ["The remaining notes are on the crystal's structure and ground state.", "r²SCAN puts Cu's and Ag's filled d levels too high, so such a compound's gap is typically 0.8 to 1.5 eV too narrow, and can close."], "caution": "Some of these results are doubtful; see the notes after them.", "structure": {"cell": {"a": 19.598, "b": 3.969, "c": 18.456}, "sites": [["Ag", "4c", 0.137, 0.25, 0.1528], ["La", "4c", 0.0399, 0.25, 0.8039], ["La", "4c", 0.1822, 0.25, 0.4705], ["La", "4c", 0.309, 0.25, 0.2147], ["La", "4c", 0.3934, 0.25, 0.4978], ["La", "4c", 0.4884, 0.25, 0.1229], ["Ti", "4c", 0.1968, 0.25, 0.886], ["Ti", "4c", 0.3773, 0.25, 0.8314], ["O", "4c", 0.107, 0.25, 0.9229], ["O", "4c", 0.1192, 0.25, 0.3463], ["O", "4c", 0.1708, 0.25, 0.7921], ["O", "4c", 0.2946, 0.25, 0.8936], ["O", "4c", 0.3001, 0.25, 0.401], ["O", "4c", 0.4287, 0.25, 0.2463], ["O", "4c", 0.4691, 0.25, 0.8061], ["S", "4c", 0.0254, 0.25, 0.0894], ["S", "4c", 0.129, 0.25, 0.62], ["S", "4c", 0.2199, 0.25, 0.0415], ["S", "4c", 0.3167, 0.25, 0.7211], ["S", "4c", 0.432, 0.25, 0.9669]], "relaxed_in": "r²SCAN", "starting_structure": "a measured one from the Crystallography Open Database"}, "values": {"gap_slope_with_pressure_meV_per_GPa": 9.3, "gap_slope_with_log_volume_eV": -0.85, "least_direct_gap_slope_with_log_volume_eV": -0.85, "hydrostatic_bulk_modulus_GPa": 92.0}, "ground_state": {"method": "r²SCAN", "program": "dft", "energy_above_hull_meV_per_atom": 0, "band_gap_eV": 1.9, "magnetic_order": "none"}, "notes_on_the_results": {"notes": ["With 2% less and more volume (steps of 0.02 in ln V), and the shape and atoms relaxed, the pressure changes by +1.93 and −1.75 GPa, which is a bulk modulus of 92.0 GPa. Each 1% of volume changes a by 0.23%, b by 0.19% and c by 0.57%.", "The r²SCAN gap changes by +16 meV when squeezed and by −18 meV when stretched, so dE/d ln V is −0.85 eV and dE/dP is 9.3 meV per GPa.", "The gap stays direct, so the least direct gap has nearly the same slope.", "Its elastic constants didn't settle whether the structure is mechanically stable, and these results are for it with its symmetry kept.", "A slope of under 1 eV in the volume is within the method's error, so even its sign is unsure."]}, "run_times": {"this_property": ["r²SCAN relaxation in a fixed cell, 6 runs (80 atoms, 32 k-points): from 99 s (4 steps) to 3.8 min (7 steps) on 16 vCPUs, summing to 16 min.", "r²SCAN single point with band energies, 3 runs (80 atoms): from 51 s (8 k-points, bands at 18 k-points) to 64 s (6 k-points, bands at 24 k-points) on 16 vCPUs, summing to 2.8 min.", "Together these used 5.1 vCPU-hours."]}}